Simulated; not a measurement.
{"formula": "FeSO3·3H2O", "space_group": "P2_1/c", "property": "electric field gradients and quadrupole couplings", "method": {"name": "r²SCAN+U+rVV10 (U = 2.5 eV on Fe)", "program": "dft", "known_error": "In our tests on 74 crystals, none a known magnet or with a U, 83 quadrupole couplings lay typically 10% from the measured ones, but small ones can be far off, and in four salts with nearly degenerate d orbitals Fe's Mössbauer splittings were mostly 1.6 to 3 times too large."}, "notes": ["The gradients are for atoms at rest. Vzz is the tensor's principal value of largest size. A coupling is the size of eQVzz/h, for the isotope's tabulated quadrupole moment Q (Stone, IAEA, INDC(NDS)-0833, 2021). A site's number counts its element's sites in the structure's order.", "The gradients are those of the magnetic state, whose order, uneven filling of the orbitals or slight distortion can give a site a gradient or an asymmetry that the structure's symmetry forbids. Where it makes a site's atoms differ, the largest is given. An NQR line leaves out the hyperfine field of that order, which would split it.", "Our tests had no ²H. Where water or a CH₃, NH₃ or NH₄ group turns, a measured coupling is an average, and can be far smaller.", "The remaining notes are on the crystal's structure and ground state.", "In our tests on oxides, the gap in r²SCAN with a U missed measured ones by 0.5 eV on average, and was about as often too wide as too narrow.", "r²SCAN+U+rVV10 can choose the wrong magnetic order, or give one to a crystal that really has none."], "caution": "Some of these results are doubtful; see the notes after them.", "values": {"sites": {"Fe": {"Vzz_1e21_V_per_m2": 18.1, "asymmetry": 0.44}, "H1": {"Vzz_1e21_V_per_m2": 3.85, "asymmetry": 0.1, "isotope": "2H", "quadrupole_coupling_size_MHz": 0.266, "highest_NQR_line_MHz": 0.206}, "H2": {"Vzz_1e21_V_per_m2": 3.27, "asymmetry": 0.15, "isotope": "2H", "quadrupole_coupling_size_MHz": 0.226, "highest_NQR_line_MHz": 0.178}, "H3": {"Vzz_1e21_V_per_m2": 2.93, "asymmetry": 0.15, "isotope": "2H", "quadrupole_coupling_size_MHz": 0.202, "highest_NQR_line_MHz": 0.159}, "H4": {"Vzz_1e21_V_per_m2": 3.13, "asymmetry": 0.13, "isotope": "2H", "quadrupole_coupling_size_MHz": 0.217, "highest_NQR_line_MHz": 0.169}, "H5": {"Vzz_1e21_V_per_m2": 3.46, "asymmetry": 0.09, "isotope": "2H", "quadrupole_coupling_size_MHz": 0.239, "highest_NQR_line_MHz": 0.185}, "H6": {"Vzz_1e21_V_per_m2": 2.9, "asymmetry": 0.12, "isotope": "2H", "quadrupole_coupling_size_MHz": 0.2, "highest_NQR_line_MHz": 0.156}, "S": {"Vzz_1e21_V_per_m2": -20.7, "asymmetry": 0.05, "isotope": "33S", "quadrupole_coupling_size_MHz": 34.7, "highest_NQR_line_MHz": 17.4}, "O1": {"Vzz_1e21_V_per_m2": 12.6, "asymmetry": 0.17, "Vzz_axis": "towards a neighbouring S", "isotope": "17O", "quadrupole_coupling_size_MHz": 7.83, "highest_NQR_line_MHz": 2.33}, "O2": {"Vzz_1e21_V_per_m2": 12.5, "asymmetry": 0.3, "Vzz_axis": "towards a neighbouring S", "isotope": "17O", "quadrupole_coupling_size_MHz": 7.75, "highest_NQR_line_MHz": 2.29}, "O3": {"Vzz_1e21_V_per_m2": -14.1, "asymmetry": 0.68, "Vzz_axis": "at 87° to the line to its nearest atom, an H", "isotope": "17O", "quadrupole_coupling_size_MHz": 8.73, "highest_NQR_line_MHz": 2.44}, "O4": {"Vzz_1e21_V_per_m2": 12.0, "asymmetry": 0.26, "Vzz_axis": "towards a neighbouring S", "isotope": "17O", "quadrupole_coupling_size_MHz": 7.45, "highest_NQR_line_MHz": 2.2}, "O5": {"Vzz_1e21_V_per_m2": -11.6, "asymmetry": 0.76, "Vzz_axis": "at 87° to the line to its nearest atom, an H", "isotope": "17O", "quadrupole_coupling_size_MHz": 7.19, "highest_NQR_line_MHz": 1.98}, "O6": {"Vzz_1e21_V_per_m2": -11.4, "asymmetry": 0.92, "Vzz_axis": "at 88° to the line to its nearest atom, an H", "isotope": "17O", "quadrupole_coupling_size_MHz": 7.04, "highest_NQR_line_MHz": 1.89}}}, "structure": {"cell": {"a": 7.226, "b": 7.898, "c": 9.066, "beta": 104.44}, "sites": [["Fe", "4e", 0.1603, 0.1439, 0.4799], ["H", "4e", 0.1463, 0.0664, 0.1197], ["H", "4e", 0.2423, -0.001, 0.9905], ["H", "4e", 0.3233, 0.5128, 0.2585], ["H", "4e", 0.3874, 0.1773, 0.7573], ["H", "4e", 0.4864, 0.0724, 0.3669], ["H", "4e", 0.4756, 0.7275, 0.0184], ["S", "4e", 0.1539, 0.7083, 0.8104], ["O", "4e", 0.0184, 0.1798, 0.2568], ["O", "4e", 0.1032, 0.6222, 0.9492], ["O", "4e", 0.2118, 0.1003, 0.0429], ["O", "4e", 0.312, 0.6654, 0.3849], ["O", "4e", 0.3528, 0.077, 0.691], ["O", "4e", 0.4254, 0.1707, 0.4008]], "relaxed_in": "r²SCAN+U+rVV10 (U = 2.5 eV on Fe)", "starting_structure": "a calculated one from the Materials Project"}, "ground_state": {"method": "r²SCAN+U+rVV10", "program": "dft", "energy_above_hull_meV_per_atom": 32, "magnetic_order": "antiferromagnetic"}, "notes_on_the_results": {"notes": ["By Löwdin's projections, O1's p orbital along the axis of Vzz holds 1.45 electrons, and the two across it 1.80 each on average; O2's p orbital along the axis of Vzz holds 1.45 electrons, and the two across it 1.81 each on average; O3's p orbital along the axis of Vzz holds 1.96 electrons, and the two across it 1.58 each on average. These counts move charge from anions to cations, so they compare only between sites with like neighbours, and to about 0.03 electron. In our tests such counts followed large changes of a gradient, but not always those of about 10%.", "Where the asymmetry is near 1, Vzz's sign and axis say little.", "The remaining notes are on the crystal's structure and ground state.", "The electrons with a U may settle in several states, and this is the lowest that a search found in this cell."]}, "run_times": {"this_property": ["r²SCAN+U+rVV10 single point with electric field gradients (56 atoms, 80 k-points, spin-polarised): 1.7 min on 16 vCPUs (AMD EPYC).", "r²SCAN+U+rVV10 single point (56 atoms, 80 k-points, spin-polarised): 2.7 min on 16 vCPUs (AMD EPYC).", "Together these used 71 vCPU-minutes."]}}